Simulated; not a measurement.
{"formula": "ZnO", "space_group": "P6_3mc", "property": "point defect", "of": {"defect": "Ag on Zn's site"}, "method": {"name": "HSE06 supercell at one k-point, with the atoms relaxed from where r²SCAN left them after a search in PBEsol, and corrected for its size, with r²SCAN's changes of energy in a larger supercell of 140 atoms", "program": "VASP 6.6.1, with our DFT code for the band gap and the permittivities, and pydefect 0.10.1 for the correction", "known_error": "Only two deep acceptors' levels were checked, which were 0.06 and 0.13 eV deeper than measured; it binds localised holes less deeply than our study in r²SCAN, by up to 2 eV in the widest gaps; those tests had no larger supercell and no relaxation in the hybrid. This method failed a later check on impurities of many sorts, though it would have passed without the cases in Ge. It missed 11 of 52 measured levels, and we allowed at most a fifth. With each missed one put at a band edge, it was off by 17% of the gap on average, and a guess of mid-gap by 24%. That leaves out 54 more, which it hadn't settled or hadn't been run for. Of the 33 in hosts other than Ge it missed 2, and was off by 9%, against that guess's 24%."}, "notes": ["Charges from +1 to −3 were calculated, in a supercell of 72 atoms whose images lie 9.7 Å apart. There, at one mean-value k-point, away from Γ, VASP relaxed 17 defect structures with PBEsol, and then, with r²SCAN, the best at each charge that the defect held. A relaxation stops, often at its first step in the second functional, once it is predicted to gain under 4 meV more in the first or 8 meV in the second, and that gain is counted. One that runs out of steps may have up to 50 meV left. The size correction (after Kumagai and Oba) uses a static permittivity of 8.8 to 9.7 by axis.", "Where Ag has a partly filled d or f shell, its levels are less sure, since its starting structures and spins are r²SCAN's, and a hybrid too can misplace such a shell.", "Each charge's spin was chosen in PBEsol, at a k-point that splits degenerate levels, so a higher one may be the true one. Only the nearest neighbours are listed, so longer bonds may be left out.", "The remaining notes are on the crystal's structure and ground state.", "The gap of an oxide of Zn, Cd, In or tetravalent Sn in r²SCAN is often half the real one."], "caution": "Some of these results are doubtful; see the notes after them.", "structure": {"cell": {"a": 3.235, "c": 5.212}, "sites": [["Zn", "2b", "1/3", "2/3", 0], ["O", "2b", "1/3", "2/3", 0.3795]], "relaxed_in": "r²SCAN", "starting_structure": "a measured one from the Crystallography Open Database"}, "values": {"host_band_gap_eV": 2.53, "stable_charges": [1, 0, -1], "transition_levels": [{"charges": "+1/0", "above_valence_band_eV": 0.34, "below_conduction_band_eV": 2.19}, {"charges": "0/-1", "above_valence_band_eV": 1.13, "below_conduction_band_eV": 1.39}], "capture_of_a_carrier": {"charge_before": 0, "captures": "electron", "zero_phonon_line_eV": 1.39, "relaxation_energy_eV": 0.77, "mean_phonon_energy_meV": 61, "huang_rhys_factor": 12.6, "classical_barrier_to_nonradiative_capture_eV": 0.13, "emission_peak_if_radiative_eV": 0.63, "emission_width_at_300_K_eV": 0.56}}, "measured": ["Measured on ZnO (P63mc): defect level above the valence band 0.2 eV (for Ag, acceptor, photoluminescence).", "Measured on ZnO (P63mc): defect level below the conduction band 0.23 eV (for Ag, acceptor, on Zn site).", "Measured on ZnO (P63mc): defect level below the conduction band 0.23 eV (for Ag, acceptor, Zn site)."], "ground_state": {"method": "r²SCAN", "program": "our DFT code", "energy_above_hull_meV_per_atom": 0, "magnetic_order": "none"}, "notes_on_the_results": {"notes": ["VASP then relaxed the perfect cell and four of the defect's structures in HSE06, on the same lattice. The perfect cell's atoms hardly moved. The valence-band top is the perfect cell's highest level, moved by r²SCAN's step from its k-point to the true top, and the gap of 2.5 eV is HSE06's by our DFT code.", "With r²SCAN, VASP also relaxed the states that are stable or nearly so in a larger supercell, of 140 atoms whose images lie 12.4 Å apart, and corrected them likewise. That changed their energies by +0.02 eV at +1, +0.07 eV at 0 and −0.08 eV at −1. HSE06 wasn't run in that cell, and its energies at those charges are given the same changes. A still larger cell might move a level by up to as much again, either way.", "As the Fermi level rises through the gap, the defect's charge goes from +1 to 0, then −1. (+1/0) lies 0.34 eV above the valence-band top and 2.19 eV below the conduction-band bottom. (0/−1) lies 1.13 eV above the valence-band top and 1.39 eV below the conduction-band bottom.", "Counting from the valence-band top, the study from r²SCAN's energies, in the same gap, has (+1/0) unsettled at 0.82 eV; (0/−1) at 1.44 eV. That study's energy at a charge of 0 isn't plain r²SCAN's, whose self-interaction tends to spread a carrier. The trapped hole's energy is taken from its orbital, as calculated in the same structure without that carrier. Not all of that study's levels are settled.", "At a charge of −1, it has 4 O at 2.25 to 2.28 Å, where Zn had 4 O at 1.97 Å. At a charge of 0, with one unpaired electron and 70% of the atoms' spin on one Ag and one O, it has 4 O at 2.09 to 2.21 Å, where Zn had 4 O at 1.97 Å. At a charge of +1, with two unpaired electrons and 79% of the atoms' spin on one Ag and three O, it has 4 O at 2.10 Å, where Zn had 4 O at 1.97 Å.", "The defect's own relaxation in HSE06 gained 0.16 eV at +1, 0.02 eV at 0 and 0.01 eV at −1. With self-interaction taken out, the study in r²SCAN traps a hole 1.44 eV from the valence-band top, at a charge of 0. Methods can differ by half an eV or more on such a carrier, even on one structure.", "At a charge of 0 the defect can capture an electron from the conduction-band bottom, which frees 1.39 eV. The atoms then move, by 2.0 amu^½ Å in mass-weighted distance, and give 0.77 eV to phonons, so the emission peaks at 0.63 eV. Of that relaxation, 0.26 eV is the correction for the cell's size, mostly for the ions' polarisation beyond it. The motion and its forces are only those within the cell. By the forces that set off that motion, the phonons' mean energy is 61 meV, and so the Huang–Rhys factor is 13. That makes the band 0.51 eV wide at half its height in the cold, and 0.56 eV at 300 K. The two states' parabolas cross 0.13 eV up, which is the classical barrier to capture without light. Any error in HSE06's gap passes into these energies. Stiff modes rule the phonons' mean energy, so the Huang–Rhys factor is a lower bound. In our one test, HSE06 put the emission of C in GaN 0.6 eV too low.", "HSE06 often makes so wide a gap too narrow, by a few tenths of an eV or, in the widest, by over 2 eV, so levels may lie further from one edge or both than is given, and one just inside the true gap may be missed."]}, "run_times": {"this_property": ["Our DFT code, r²SCAN single point (4 atoms, 245 k-points): 4 s on 4 vCPUs (Intel Xeon Platinum 8488C).", "Our DFT code, HSE06 single point with band energies (4 atoms, 405 k-points, bands at 1 k-point): 16 s on 16 vCPUs (AMD EPYC).", "Our DFT code, r²SCAN single point with band energies (4 atoms, 486 k-points, bands at 4 k-points): 6 s on 4 vCPUs (Intel Xeon Platinum 8488C).", "Our DFT code, r²SCAN DFPT Γ-point phonons, permittivity and Born charges with their ground state (4 atoms, 600 k-points, 600-point k-mesh for the density and further k-points of its own for the field's response): 44 s on 4 vCPUs (Intel Xeon).", "pydefect, finite-size charge corrections, 29 runs: 2 to 4 s each on 4 vCPUs, summing to 67 s.", "Its runs, timed or not, include those on the perfect crystal, and the semilocal search for the defect's structures."]}}